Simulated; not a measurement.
{"formula": "CsReF6", "space_group": "R-3", "property": "electric field gradients and quadrupole couplings", "method": {"name": "r²SCAN", "program": "dft", "known_error": "In our tests on 74 crystals, none a known magnet or with a U, 83 quadrupole couplings lay typically 10% from the measured ones, but small ones can be far off, and in four salts with nearly degenerate d orbitals Fe's Mössbauer splittings were mostly 1.6 to 3 times too large."}, "notes": ["The gradients are for atoms at rest. Vzz is the tensor's principal value of largest size. A coupling is the size of eQVzz/h, for the isotope's tabulated quadrupole moment Q (Stone, IAEA, INDC(NDS)-0833, 2021). The gradients are calculated with harder PAW data than usual, which can change the gradients at elements other than Re by about a tenth.", "Spin–orbit coupling is left out, which can move the gradients at and beside Re. In our tests it moved some heavy elements' by next to nothing, and Bi's in Bi₂Se₃ by over half.", "The remaining notes are on the crystal's structure and ground state.", "The magnetic orders were compared without spin–orbit coupling, which is strong on Re, and can change which is lowest.", "r²SCAN can choose the wrong magnetic order, or give one to a crystal that really has none."], "caution": "Some of these results are doubtful; see the notes after them.", "values": {"sites": {"Cs": {"Vzz_1e21_V_per_m2": -4.61, "asymmetry": 0.93, "isotope": "133Cs", "quadrupole_coupling_size_MHz": 0.382, "highest_NQR_line_MHz": 0.074}, "Re": {"Vzz_1e21_V_per_m2": -32.2, "asymmetry": 0.08, "Vzz_axis": "towards a neighbouring F", "isotope": "187Re", "quadrupole_coupling_size_MHz": 1509, "highest_NQR_line_MHz": 452}, "F": {"Vzz_1e21_V_per_m2": 11.6, "asymmetry": 0.09}}}, "structure": {"cell": {"a": 7.857, "c": 8.057}, "sites": [["Cs", "3a", 0, 0, 0], ["Re", "3b", 0, 0, 0.5], ["F", "18f", 0.0501, 0.2146, 0.639]], "relaxed_in": "r²SCAN", "starting_structure": "a measured one from the Crystallography Open Database"}, "ground_state": {"method": "r²SCAN", "program": "dft", "energy_above_hull_meV_per_atom": 0, "magnetic_order": "ferromagnetic", "kind_of_order_is_decided_in_this_method": false}, "notes_on_the_results": {"notes": ["By Löwdin's projections, Re's d orbitals hold 4.42 electrons, and dxy + dx²−y² − (dxz + dyz)/2 − dz² is −0.61, with z along the axis of Vzz. These counts move charge from anions to cations, so they compare only between sites with like neighbours, and to about 0.03 electron. A positive imbalance makes Vzz more positive, but uneven p orbitals, which aren't counted, often outweigh it.", "The gradients are those of the magnetic state, whose order, uneven filling of the orbitals or slight distortion can give a site a gradient or an asymmetry that the structure's symmetry forbids. Where it makes a site's atoms differ, the largest is given. Vzz runs from +8.7 to +11.6 at F. An NQR line leaves out the hyperfine field of that order, which would split it.", "Where the asymmetry is near 1, Vzz's sign and axis say little.", "The remaining notes are on the crystal's structure and ground state.", "The magnetic order is undecided, since the lowest states are too close to rank with confidence.", "A distortion to a lower symmetry strains the crystal by up to 2.9% and shifts atoms by up to 0.09 Å, which is averaged out in the structure that is given.", "Without a U, the gap in r²SCAN of a compound with moments on an open d shell can be several times too narrow."]}, "run_times": {"this_property": ["r²SCAN single point with electric field gradients (8 atoms, 320 k-points, spin-polarised, 800 eV cutoff): 52 s on 16 vCPUs (AMD EPYC).", "r²SCAN single point (8 atoms, 320 k-points, spin-polarised): 34 s on 16 vCPUs (AMD EPYC).", "Together these used 23 vCPU-minutes."]}}